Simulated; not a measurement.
{"formula": "Ca2GaVO6", "space_group": "P2_1/c", "property": "phonon spectrum", "method": {"name": "harmonic phonons by finite displacements in r²SCAN", "program": "The DFT code for the forces and phonopy 4.13 for the interpolation, with our own scripts for the force constants and sums", "known_error": "In our tests of r²SCAN on insulators without moments, the highest optical frequency at Γ, without any longitudinal shift, was typically 1.3% from the measured one (91 crystals) and the entropy at 298 K 1.2% (62), with nine in ten within about 6 and 4%, but one soft polar mode was 30% too low."}, "notes": ["The force constants are from frozen waves at 8 distinct wavevectors, on a superlattice that is at least 10 Å across.", "The LO–TO splitting is from Born charges and ε∞ found by perturbation theory with r²SCAN.", "The sums over the modes are given whether or not the crystal survives to each temperature, and leave out anharmonicity and thermal expansion.", "An instability between the calculated wavevectors could be missed, as could a weak one to a uniform strain.", "The Debye temperature is that of a Debye spectrum with the same mean frequency, and can lie far from the usual one, which rests on the sound waves.", "The dispersion's lines are in the reciprocal axes of the conventional cell, and run from Γ up to the wave that doubles the primitive cell. A point with * is interpolated, which is least sure for the lowest branches, and can make a real mode imaginary. At ζ = 0 the longitudinal modes have their shift for that direction.", "Wavevectors q are in the reciprocal axes of the conventional cell.", "The remaining notes are on the crystal's structure and ground state.", "In our tests on thirteen oxides of pentavalent V, the gap in r²SCAN was from 13% narrower than the measured one to 30% wider, and more often wider."], "values": {"has_imaginary_modes": false, "highest_frequency_cm-1": 799, "optical_frequencies_at_gamma_cm-1": [109, 112, 120, 143, 155, 156, 168, 172, 178, 181, 185, 186, 193, 197, 205, 212, 220, 225, 228, 235, 249, 251, 267, 277, 282, 297, 310, 319, 323, 334, 340, 357, 366, 368, 377, 383, 384, 407, 438, 441, 448, 466, 471, 480, 489, 503, 503, 514, 551, 572, 574, 589, 590, 596, 717, 760, 799], "frequencies_at_zone_boundary_cm-1": {"q = (0, 0, 1/2)": [89, 89, 93, 93, 142, 142, 160, 160, 168, 168, 183, 183, 188, 188, 195, 195, 208, 208, 220, 220, 235, 235, 240, 240, 258, 258, 275, 275, 300, 300, 331, 331, 336, 336, 358, 358, 390, 390, 393, 393, 443, 443, 468, 468, 471, 471, 482, 482, 502, 502, 540, 540, 564, 564, 587, 587, 742, 742, 787, 787], "q = (1/2, 0, 0)": [89, 97, 113, 124, 125, 126, 134, 155, 157, 159, 166, 179, 183, 193, 216, 219, 224, 235, 241, 245, 248, 249, 260, 269, 273, 280, 282, 283, 294, 296, 305, 311, 315, 322, 331, 360, 364, 368, 377, 395, 406, 428, 435, 443, 472, 477, 488, 502, 517, 521, 530, 532, 552, 565, 565, 590, 775, 777, 778, 780], "q = (1/2, 1/2, 1/2)": [91, 91, 103, 103, 134, 134, 138, 138, 145, 145, 158, 158, 172, 172, 184, 184, 193, 193, 238, 238, 257, 257, 269, 269, 272, 272, 296, 296, 315, 315, 328, 328, 338, 338, 384, 384, 394, 394, 414, 414, 460, 460, 461, 461, 464, 464, 499, 499, 515, 515, 567, 567, 576, 576, 585, 585, 709, 709, 765, 765], "q = (1/2, 0, 1/2)": [104, 104, 119, 119, 129, 129, 143, 143, 155, 155, 179, 179, 197, 197, 208, 208, 219, 219, 234, 234, 245, 245, 253, 253, 278, 278, 291, 291, 306, 306, 316, 316, 330, 330, 339, 339, 382, 382, 399, 399, 432, 432, 443, 443, 472, 472, 494, 494, 518, 518, 536, 536, 563, 563, 587, 587, 752, 752, 781, 781], "q = (0, 1/2, 1/2)": [109, 109, 115, 115, 134, 134, 139, 139, 144, 144, 172, 172, 202, 202, 217, 217, 222, 222, 246, 246, 262, 262, 277, 277, 283, 283, 285, 285, 288, 288, 319, 319, 320, 320, 332, 332, 371, 371, 392, 392, 423, 423, 445, 445, 478, 478, 498, 498, 505, 505, 520, 520, 566, 566, 580, 580, 776, 776, 776, 776], "q = (0, 1/2, 0)": [114, 114, 116, 116, 128, 128, 141, 141, 156, 156, 182, 182, 189, 189, 218, 218, 222, 222, 232, 232, 250, 250, 260, 260, 270, 270, 301, 301, 314, 314, 326, 326, 333, 333, 343, 343, 374, 374, 399, 399, 426, 426, 455, 455, 482, 482, 496, 496, 507, 507, 534, 534, 572, 572, 580, 580, 750, 750, 778, 778], "q = (1/2, 1/2, 0)": [114, 114, 115, 115, 125, 125, 138, 138, 144, 144, 163, 163, 171, 171, 180, 180, 242, 242, 247, 247, 253, 253, 262, 262, 295, 295, 306, 306, 317, 317, 324, 324, 353, 353, 362, 362, 387, 387, 405, 405, 432, 432, 437, 437, 486, 486, 503, 503, 524, 524, 549, 549, 567, 567, 579, 579, 740, 740, 762, 762]}, "dispersion_cm-1": {"(ζ, 0, 0)": {"ζ = 0": [0, 0, 0, 111, 112, 120, 155, 155, 156, 168, 172, 178, 181, 185, 186, 197, 198, 212, 219, 220, 228, 235, 249, 251, 267, 267, 282, 297, 310, 319, 323, 331, 340, 349, 357, 368, 369, 377, 384, 407, 438, 441, 448, 466, 471, 480, 489, 503, 503, 514, 519, 552, 572, 574, 590, 592, 717, 754, 760, 799], "ζ = 1/4*": [59, 79, 114, 116, 133, 135, 149, 151, 155, 157, 176, 185, 187, 193, 197, 202, 207, 217, 226, 229, 238, 243, 246, 257, 265, 273, 285, 286, 299, 318, 320, 332, 338, 341, 344, 355, 364, 368, 384, 397, 410, 448, 449, 456, 465, 470, 479, 504, 511, 520, 528, 544, 562, 566, 577, 586, 744, 765, 771, 793], "ζ = 1/2": [89, 97, 113, 124, 125, 126, 134, 155, 157, 159, 166, 179, 183, 193, 216, 219, 224, 235, 241, 245, 248, 249, 260, 269, 273, 280, 282, 283, 294, 296, 305, 311, 315, 322, 331, 360, 364, 368, 377, 395, 406, 428, 435, 443, 472, 477, 488, 502, 517, 521, 530, 532, 552, 565, 565, 590, 775, 777, 778, 780]}, "(0, ζ, 0)": {"ζ = 0": [0, 0, 0, 109, 112, 137, 143, 155, 157, 168, 172, 178, 181, 185, 193, 197, 205, 212, 216, 225, 228, 232, 249, 251, 264, 277, 282, 297, 303, 318, 319, 334, 340, 348, 358, 366, 377, 383, 384, 407, 438, 441, 448, 462, 471, 480, 489, 497, 503, 513, 514, 551, 573, 589, 589, 596, 717, 744, 760, 799], "ζ = 1/4*": [66, 74, 103, 110, 126, 139, 144, 145, 165, 168, 171, 183, 184, 191, 196, 199, 205, 217, 225, 230, 235, 237, 248, 264, 269, 283, 291, 303, 313, 316, 320, 328, 342, 342, 348, 356, 360, 378, 392, 416, 428, 443, 445, 461, 468, 481, 490, 497, 506, 510, 523, 544, 572, 584, 585, 587, 736, 746, 760, 797], "ζ = 1/2": [114, 114, 116, 116, 128, 128, 141, 141, 156, 156, 182, 182, 189, 189, 218, 218, 222, 222, 232, 232, 250, 250, 260, 260, 270, 270, 301, 301, 314, 314, 326, 326, 333, 333, 343, 343, 374, 374, 399, 399, 426, 426, 455, 455, 482, 482, 496, 496, 507, 507, 534, 534, 572, 572, 580, 580, 750, 750, 778, 778]}, "(0, 0, ζ)": {"ζ = 0": [0, 0, 0, 110, 112, 120, 148, 155, 156, 168, 172, 178, 185, 186, 191, 197, 198, 212, 220, 225, 228, 235, 249, 251, 262, 267, 282, 297, 310, 319, 323, 329, 340, 354, 357, 368, 371, 377, 384, 407, 438, 441, 448, 466, 471, 480, 489, 503, 503, 506, 514, 552, 572, 574, 590, 596, 717, 758, 760, 799], "ζ = 1/4*": [52, 54, 90, 110, 111, 129, 143, 152, 166, 174, 180, 183, 192, 195, 195, 201, 204, 206, 213, 224, 224, 232, 244, 246, 262, 264, 272, 287, 303, 321, 325, 329, 338, 347, 357, 369, 376, 377, 390, 403, 439, 446, 452, 466, 469, 477, 488, 495, 496, 511, 519, 556, 567, 572, 581, 594, 726, 754, 770, 797], "ζ = 1/2": [89, 89, 93, 93, 142, 142, 160, 160, 168, 168, 183, 183, 188, 188, 195, 195, 208, 208, 220, 220, 235, 235, 240, 240, 258, 258, 275, 275, 300, 300, 331, 331, 336, 336, 358, 358, 390, 390, 393, 393, 443, 443, 468, 468, 471, 471, 482, 482, 502, 502, 540, 540, 564, 564, 587, 587, 742, 742, 787, 787]}}, "density_of_states": {"bin_width_cm-1": 40, "percent_of_modes": [0, 1, 6, 9, 9, 10, 9, 8, 8, 7, 4, 6, 7, 4, 6, 0, 0, 0, 3, 4]}, "mean_frequency_cm-1": 347, "mean_frequency_by_element_cm-1": {"Ca": 207, "Ga": 227, "V": 312, "O": 419}, "debye_temperature_of_the_mean_frequency_K": 665, "widest_gap_cm-1": 113, "branch_groups": [{"branches": 56, "range_cm-1": [0, 596], "kinetic_energy_percent": {"O": 58, "Ca": 21, "Ga": 11, "V": 10}}, {"branches": 4, "range_cm-1": [709, 799], "kinetic_energy_percent": {"O": 93}}], "zero_point_energy_meV_per_atom": 64.5, "vibrational_free_energy_meV_per_atom": {"50 K": 64, "100 K": 63, "200 K": 55, "298 K": 39, "600 K": -45, "1000 K": -213}, "vibrational_entropy_J_per_K_mol_atoms": {"50 K": 0.7, "100 K": 3.8, "200 K": 11.8, "298 K": 18.8, "600 K": 34.0, "1000 K": 46.2}, "isochoric_heat_capacity_J_per_K_mol_atoms": {"50 K": 2.1, "100 K": 7.5, "200 K": 15.5, "298 K": 19.4, "600 K": 23.3, "1000 K": 24.3}, "isochoric_specific_heat_at_298_K_J_per_g_K": 0.655, "mean_on_site_force_constant_N_per_m": {"Ca": 122, "Ga": 255, "V": 368, "O": 194}, "rms_displacement_along_one_axis_at_298_K_Å": {"Ca": 0.085, "Ga": 0.062, "V": 0.065, "O": 0.078}, "rms_displacement_along_one_axis_at_0_K_Å": {"Ca": 0.049, "Ga": 0.036, "V": 0.038, "O": 0.056}, "rms_displacement_by_axis_at_298_K_Å": {"Ca": {"a": 0.085, "b": 0.087, "c": 0.086}, "Ga": {"a": 0.062, "b": 0.062, "c": 0.063}, "V": {"a": 0.065, "b": 0.066, "c": 0.065}, "O": {"a": 0.078, "b": 0.079, "c": 0.078}}}, "structure": {"cell": {"a": 5.296, "b": 5.364, "c": 9.187, "beta": 125.14}, "sites": [["Ca", "4e", 0.2575, 0.0406, 0.7494], ["Ga", "2a", 0, 0, 0], ["V", "2d", 0.5, 0, 0.5], ["O", "4e", 0.1854, 0.0148, 0.2564], ["O", "4e", 0.2547, 0.7058, 0.0365], ["O", "4e", 0.3333, 0.2181, 0.0378]], "relaxed_in": "r²SCAN", "starting_structure": "a calculated one from the Alexandria database"}, "ground_state": {"method": "r²SCAN", "program": "dft", "energy_above_hull_meV_per_atom": 65, "magnetic_order": "none"}, "notes_on_the_results": {"notes": ["The optical frequencies at Γ are without the shift of the longitudinal modes, which takes none above the highest.", "The zone's boundary is listed only where a wave doubles the cell. The softest mode there has 33% of its kinetic energy on Ga, 27% on Ca, 25% on V and 16% on O."]}, "run_times": {"this_property": ["r²SCAN single point (20 atoms, 128 k-points): 55 s on 4 vCPUs (Intel Xeon).", "r²SCAN single point, 144 runs: from 8 s (20 atoms, 128 k-points) to 82 s (40 atoms, 64 k-points) on 16 vCPUs, summing to 90 min.", "r²SCAN DFPT permittivity and Born charges with their ground state (20 atoms, 72 k-points, further k-points of its own for the field's response): 40 s on 16 vCPUs (Intel Xeon).", "phonopy, phonon spectrum and thermal properties from given force constants (20 atoms): 7 s on 4 vCPUs (AMD EPYC).", "phonopy, phonon density of states from given force constants (20 atoms): 4 s on 4 vCPUs (AMD EPYC).", "phonopy, phonon dispersion from given force constants (20 atoms): 3 s on 4 vCPUs (AMD EPYC).", "Together these used 24 vCPU-hours."]}}